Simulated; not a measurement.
{"formula": "Mn3FeP2", "space_group": "Pmc2_1", "property": "altermagnetism and spin splitting", "method": {"name": "r²SCAN", "program": "dft", "known_error": "Its classing of a given order agreed with a second analysis for all 137 antiferromagnets in our tests, so it is as sure as the calculated order and structure."}, "notes": ["The remaining notes are on the crystal's structure and ground state.", "r²SCAN puts the magnetic metals Cr, Fe and Co too low in energy beside many of their compounds, so one that has been made can seem unstable, most of all where that element is among its competing phases.", "r²SCAN can give a metal moments that are too large, or that the real one lacks, and can choose the wrong order.", "r²SCAN's large moments on Mn made several metals' volumes over 5% too large in our tests."], "structure": {"cell": {"a": 3.406, "b": 7.067, "c": 6.045}, "sites": [["Mn", "2a", 0, 0.0893, 0], ["Mn", "2a", 0, 0.3067, 0.4073], ["Mn", "2b", 0.5, 0.4189, 0.076], ["Fe", "2b", 0.5, 0.1868, 0.6858], ["P", "2a", 0, 0.3889, 0.7837], ["P", "2b", 0.5, 0.1177, 0.2953]], "relaxed_in": "r²SCAN", "starting_structure": "a guess, made by putting other elements into another crystal's structure, and relaxing or resizing it with learned potentials"}, "values": {"is_altermagnet": false, "largest_spin_moment_within_a_sphere_μB": 3.34, "best_other_order_less_best_altermagnet_meV_per_magnetic_atom": -32}, "ground_state": {"method": "r²SCAN", "program": "dft", "energy_above_hull_meV_per_atom": 24, "magnetic_order": "antiferromagnetic"}, "notes_on_the_results": {"notes": ["In the calculated order, spins are parallel out to 2.78 Å, and opposed in all of the Fe–Mn1 pairs at 2.82 Å and in all of the Mn1–Mn2 pairs at 2.85 Å. An element's sites are numbered as they come in the structure. The real crystal's pattern can be another.", "It isn't an altermagnet, since a translation takes one spin's atoms to the other's, which makes the two spins' bands the same at every k-point. Of the orders that were searched, the best altermagnet lies 32 meV per Mn or Fe atom higher. That compares the best order of each sort on the structure and k-points of the search's rougher runs, and so leaves out what each gains by relaxing."]}}